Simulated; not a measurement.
{"formula": "Ti5Ga3Al", "space_group": "P6_3/mcm", "property": "magnetic ground state among collinear orders", "method": {"name": "r²SCAN", "program": "dft", "known_error": "On metals with no moment on V to Ni or in an f shell in our tests, it told rightly whether a magnet has a net moment or is an antiferromagnet in 4 of 7, gave moments to 7 of 18 that have no magnetic order, and made weak magnets' moments several times too large. Its competing phases and elements may have used any of our builds. Put on one zero, their energies agreed within 0.13 meV per atom in nine of ten, but about one magnetic run in fifty ended in another state."}, "notes": ["The moments are spins alone, and a site's is that within a sphere whose radius is about 0.4 of its atom's shortest bond.", "A label such as Ti1 counts that element's sites, in the structure's order.", "r²SCAN can give a metal moments that are too large, or that the real one lacks, and can choose the wrong order."], "caution": "Some of these results are doubtful; see the notes after them.", "structure": {"cell": {"a": 7.812, "c": 5.422}, "sites": [["Ti", "4d", "1/3", "2/3", 0], ["Ti", "6g", 0.2991, 0, 0.25], ["Ga", "6g", 0.6323, 0, 0.25], ["Al", "2b", 0, 0, 0]], "relaxed_in": "r²SCAN", "starting_structure": "a calculated one from the Alexandria database"}, "values": {"magnetic_order": "antiferromagnetic", "kind_of_order_is_decided_in_this_method": false, "net_moment_μB_per_formula_unit": 0.0, "site_moments_μB": {"Ti1": [0.52, -0.52]}, "list_of_orders": [{"order": "the ground state's order (spins opposed in none of the Ti1–Ti1 pairs at 2.70 Å and all at 4.51 Å)", "energy_meV_per_magnetic_atom": -1.4}, {"order": "parallel spins", "energy_meV_per_magnetic_atom": 0}, {"order": "spins opposed in none of the Ti1–Ti1 pairs at 2.70 Å and 1/3 at 4.51 Å", "energy_meV_per_magnetic_atom": 1.8}, {"order": "spins opposed in half of the Ti1–Ti1 pairs at 2.70 Å and all at 4.51 Å", "energy_meV_per_magnetic_atom": 1.9}]}, "ground_state": {"method": "r²SCAN", "program": "dft", "energy_above_hull_meV_per_atom": 43}, "notes_on_the_results": {"notes": ["By their coarse meshes of k-points, the list's energies can be several meV off.", "The magnetic order is undecided, since the lowest states are too close to rank with confidence. One of them has a net moment of 0.9 μB per formula unit, and the values are for another. Spins are parallel out to 2.71 Å, and opposed in all of the Ti1–Ti1 pairs at 4.51 Å and in all at 5.26 Å. The spins form alternating (100) layers, 2.3 to 4.5 Å apart.", "This is the lowest state found from 14 collinear starts. The list's distances and energies, per magnetic atom, are from rougher runs with fewer k-points, on the structure relaxed from parallel spins. With the two compared states relaxed and with the full k-points, this state lies 2.7 meV per magnetic atom below parallel spins. The list leaves out further states, from +2.0 up. The atoms that count as magnetic here are 2/5 of the Ti."]}}